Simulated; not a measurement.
{"formula": "Rb2YPuTe4", "space_group": "P2/m", "property": "altermagnetism and spin splitting", "method": {"name": "r²SCAN+rVV10", "program": "dft", "known_error": "Its classing of a given order agreed with a second analysis for all 137 antiferromagnets in our tests, so it is as sure as the calculated order and structure."}, "notes": ["These values belong to the calculated collinear order, which may well not be the real one, and another order would have others.", "The values leave out spin–orbit coupling.", "The remaining notes are on the crystal's structure and ground state.", "A partly filled 5f shell has several states in r²SCAN, and a calculation can end in one that is up to 0.1 eV per atom above the lowest, with another gap and another ranking of the magnetic orders.", "The moments on plutonium are the spins alone, without the orbital moment, which opposes the spin and is usually as large or larger. The real moments on plutonium, and their order, may be quite different, or they may vanish. With five 5f electrons plutonium's real moment is about 1 μB at most, and with six it is zero, so a larger spin here doesn't mean a larger real moment.", "With moments on an open 5f shell, the gap in r²SCAN+rVV10 was typically one to two thirds of HSE06's in our tests, both without spin–orbit coupling, which may narrow them.", "r²SCAN+rVV10 can choose the wrong magnetic order, or give one to a crystal that really has none."], "values": {"is_altermagnet": false, "largest_spin_moment_within_a_sphere_μB": 4.96}, "structure": {"cell": {"a": 7.855, "b": 4.571, "c": 8.804, "beta": 107.46}, "sites": [["Rb", "1a", 0, 0, 0], ["Rb", "1e", 0.5, 0.5, 0], ["Y", "1f", 0, 0.5, 0.5], ["Pu", "1g", 0.5, 0, 0.5], ["Te", "2m", 0.2299, 0, 0.7024], ["Te", "2n", 0.2611, 0.5, 0.2965]], "relaxed_in": "r²SCAN+rVV10", "starting_structure": "a calculated one from the Alexandria database"}, "ground_state": {"method": "r²SCAN+rVV10", "program": "dft", "energy_above_hull_meV_per_atom": 0, "magnetic_order": "antiferromagnetic"}, "notes_on_the_results": {"notes": ["In the calculated order, spins are opposed in all of the Pu–Pu pairs at 4.57 Å. The real crystal's pattern can be another.", "It isn't an altermagnet, since a translation takes one spin's atoms to the other's, which makes the two spins' bands the same at every k-point. None of the orders that were searched is one."]}}